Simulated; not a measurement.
{"formula": "SrAsF5", "space_group": "Pbcm", "property": "band gap under pressure", "method": {"name": "r²SCAN, from cells of slightly less and more volume with the shape and atoms relaxed, at 0 K", "program": "dft", "known_error": "In our tests of r²SCAN on nine mostly stiff crystals without moments, the gap's dE/d ln V was on average 1.0 eV from the measured one and its dE/dP 7 meV per GPa, though a soft crystal's error per GPa can be many times that."}, "notes": ["The remaining notes are on the crystal's structure and ground state.", "The gap of a halide in r²SCAN is typically 25 to 35% too narrow, by our tests."], "caution": "Some of these results are doubtful; see the notes after them.", "structure": {"cell": {"a": 4.407, "b": 8.725, "c": 10.788}, "sites": [["Sr", "4c", -0.0096, 0.25, 0], ["As", "4d", 0.3697, 0.5653, 0.25], ["F", "4d", 0.089, 0.7144, 0.25], ["F", "8e", 0.0982, 0.0108, 0.6176], ["F", "8e", 0.5257, 0.6968, 0.1153]], "relaxed_in": "r²SCAN", "starting_structure": "a guess, made by putting other elements into another crystal's structure, and relaxing or resizing it with learned potentials"}, "values": {"gap_slope_with_pressure_meV_per_GPa": 20.1, "gap_slope_with_log_volume_eV": -0.82, "least_direct_gap_slope_with_log_volume_eV": -0.55, "hydrostatic_bulk_modulus_GPa": 40.8}, "ground_state": {"method": "r²SCAN", "program": "dft", "energy_above_hull_meV_per_atom": 28, "band_gap_eV": 5.85, "magnetic_order": "none"}, "notes_on_the_results": {"notes": ["With 2% less and more volume (steps of 0.02 in ln V), and the shape and atoms relaxed, the pressure changes by +0.83 and −0.80 GPa, which is a bulk modulus of 40.8 GPa. Each 1% of volume changes a by 0.32%, b by 0.40% and c by 0.28%.", "The r²SCAN gap changes by +15 meV when squeezed and by −18 meV when stretched, so dE/d ln V is −0.82 eV and dE/dP is 20.1 meV per GPa.", "The least direct gap changes by +11 meV when squeezed and by −11 meV when stretched, so its dE/d ln V is −0.55 eV and its dE/dP is 13.4 meV per GPa.", "A slope of under 1 eV in the volume is within the method's error, so even its sign is unsure."]}, "run_times": {"this_property": ["r²SCAN relaxation in a fixed cell, 8 runs (28 atoms, 108 k-points): from 17 s to 63 s (both of those: 4 steps) on 16 vCPUs, summing to 3.9 min.", "r²SCAN single point with band energies, 3 runs (28 atoms): from 14 s (45 k-points, bands at 48 k-points) to 23 s (36 k-points, bands at 39 k-points) on 16 vCPUs, summing to 52 s.", "Together these used 77 vCPU-minutes."]}}